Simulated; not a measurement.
{"formula": "Ba4Zn2Si21", "space_group": "Ama2", "property": "relaxed structure and formation energy", "method": {"name": "r²SCAN", "program": "dft", "known_error": "On alloys and other crystals with few anions or none in our tests, it missed measured formation enthalpies by 0.05 eV per atom and volumes by 1.5% on average. Its competing phases and elements may have used any of our builds. Put on one zero, their energies agreed within 0.13 meV per atom in nine of ten, but about one magnetic run in fifty ended in another state."}, "notes": ["A learned potential took the relaxation's first steps, and DFT finished it. No distortion of lower symmetry was looked for, except any that an order of spins or orbitals brings, so the crystal may be unstable against one.", "The hull is built from a list of measured and predicted phases of these elements, in the same method. Most of those were relaxed by a learned potential and then loosely by DFT, which in a few left the potential's cell as it was.", "The states at the Fermi level are averaged over about 0.1 eV.", "A label such as Ba1 counts that element's sites, in the structure's order.", "The formation energy is relative to bcc Ba, hcp Zn and diamond Si.", "Our list of phases has no other structure of this formula, so none was compared."], "structure": {"cell": {"a": 10.367, "b": 14.719, "c": 14.732}, "sites": [["Ba", "4a", 0, 0, 0], ["Ba", "4b", 0.25, 0.1176, 0.3648], ["Ba", "4b", 0.25, 0.25, 0.7406], ["Ba", "4b", 0.25, 0.3742, 0.1093], ["Zn", "4a", 0, 0, 0.4903], ["Zn", "4b", 0.25, 0.125, 0.1165], ["Si", "4b", 0.25, 0.0358, 0.835], ["Si", "4b", 0.25, 0.1535, 0.9526], ["Si", "4b", 0.25, 0.342, 0.5278], ["Si", "4b", 0.25, 0.3735, 0.3666], ["Si", "4b", 0.25, 0.4614, 0.6479], ["Si", "8c", 0.0569, 0.3105, 0.3004], ["Si", "8c", 0.0563, 0.192, 0.182], ["Si", "8c", 0.0648, 0.2492, 0.556], ["Si", "8c", 0.0657, 0.064, 0.7408], ["Si", "8c", 0.0654, 0.2478, 0.9263], ["Si", "8c", 0.0653, 0.4341, 0.7408], ["Si", "8c", 0.1328, 0.097, 0.5888], ["Si", "8c", 0.1319, 0.4001, 0.8927]], "relaxed_in": "r²SCAN", "before_relaxation": {"source": "a guess, made by putting other elements into another crystal's structure, and relaxing or resizing it with learned potentials", "space_group": "Ama2", "cell": {"a": 10.343, "b": 14.669, "c": 14.694}, "sites": [["Ba", "4a", 0, 0, 0], ["Ba", "4b", 0.25, 0.1132, 0.366], ["Ba", "4b", 0.25, 0.249, 0.7384], ["Ba", "4b", 0.25, 0.3779, 0.1033], ["Zn", "4a", 0, 0, 0.4877], ["Zn", "4b", 0.25, 0.1238, 0.1143], ["Si", "4b", 0.25, 0.0354, 0.8323], ["Si", "4b", 0.25, 0.1527, 0.9505], ["Si", "4b", 0.25, 0.342, 0.5259], ["Si", "4b", 0.25, 0.3741, 0.3639], ["Si", "4b", 0.25, 0.46, 0.6454], ["Si", "8c", 0.0572, 0.3109, 0.2984], ["Si", "8c", 0.0576, 0.1919, 0.18], ["Si", "8c", 0.0642, 0.2497, 0.5548], ["Si", "8c", 0.0655, 0.0646, 0.7386], ["Si", "8c", 0.0654, 0.2469, 0.9231], ["Si", "8c", 0.0647, 0.4329, 0.7385], ["Si", "8c", 0.1315, 0.0976, 0.5867], ["Si", "8c", 0.1307, 0.3991, 0.89]]}}, "values": {"formation_energy_eV_per_atom": -0.218, "energy_above_hull_meV_per_atom": 5, "cohesive_energy_eV_per_atom": 4.26, "band_gap_eV": 0.0, "states_at_fermi_level_per_eV_per_atom": 0.46, "unenhanced_sommerfeld_coefficient_mJ_per_K2_per_mol_of_atoms": 1.07, "density_g_per_cm3": 3.75, "volume_Å3_per_atom": 20.82, "magnetic_order": "none", "dimensions_of_bonding": 3, "is_polar": true, "nearest_neighbours_Å": {"Si–Si": 2.32, "Zn–Si": 2.44, "Ba–Si": 3.32}, "neighbours": {"Ba1": "22 Si at 3.43 to 4.10 Å and 2 Zn at 3.61 Å", "Ba2 and Ba4": "21 Si at 3.44 to 4.09 Å and 3 Zn at 3.62 to 3.67 Å", "Ba3": "20 Si at 3.32 to 3.45 Å", "Zn1 and Zn2": "4 Si at 2.44 to 2.47 Å and 4 Ba at 3.61 to 3.67 Å", "Si1 and Si6": "4 Si at 2.40 to 2.47 Å and 3 Ba at 3.42 to 3.60 Å [1 more Ba at 4.09 to 4.10 Å]", "Si2, Si5, Si12 and Si13": "3 Si at 2.39 to 2.49 Å, 1 Zn at 2.45 to 2.47 Å and 4 Ba (3 at 3.38 to 3.53 and 1 at 3.94 to 4.00 Å) [more Si from 3.84 Å]", "Si3": "4 Si (2 at 2.39, 1 at 2.42 and 1 at 2.49 Å) and 4 Ba (1 at 3.42, 2 at 3.51 and 1 at 4.08 Å) [11 more Si at 3.83 to 4.03 Å]", "Si4": "4 Si (2 at 2.41, 1 at 2.42 and 1 at 2.43 Å) and 4 Ba (2 at 3.75, 1 at 3.77 and 1 at 3.79 Å)", "Si7": "3 Si (2 at 2.40 and 1 at 2.47 Å), 1 Zn at 2.44 Å and 4 Ba at 3.40 to 3.94 Å [9 more Si at 3.86 to 3.97 Å]", "Si8 and Si10": "4 Si at 2.34 to 2.40 Å, 4 Ba (1 at 3.33 to 3.34 and 3 at 3.80 to 3.93 Å) and 2 Zn at 3.84 to 3.89 Å [10 more Si at 3.83 to 3.92 Å]", "Si9": "4 Si at 2.32 to 2.41 Å, 4 Ba (1 at 3.34 and 3 at 3.90 to 3.99 Å) and 1 Zn at 3.87 Å [11 more Si at 3.82 to 3.90 Å]", "Si11": "4 Si (1 at 2.37, 2 at 2.39 and 1 at 2.40 Å) and 4 Ba (1 at 3.32 and 3 at 3.74 to 3.82 Å)"}, "lowest_mixture_of_other_formulas": [{"formula": "Si", "share_of_atoms": 0.556}, {"formula": "Ba2ZnSi3", "space_group": "Fmmm", "share_of_atoms": 0.444, "formation_energy_eV_per_atom": -0.501, "structure_is_from": "Alexandria"}], "energy_above_that_mixture_meV_per_atom": 5}, "notes_on_the_results": {"notes": ["The relaxed crystal is itself among the listed phases, one built by analogy with a form of Ba₄Cu₂Si₂₁.", "No moments survive from a start with parallel spins.", "Its Fermi level lies about 0.9 eV above a gap of about 0.3 eV, with 8 electrons between them for every 54 atoms."]}, "run_times": {"relaxation_and_ground_state": ["The learned potential PET-MAD, first guess at the structure, which DFT may not use (54 atoms): 9 s on 4 vCPUs (Intel Xeon).", "r²SCAN single point, 4 runs (54 atoms): from 34 s (32 k-points, light settings) to 51 s (96 k-points) on 16 vCPUs (Intel Xeon), summing to 2.8 min.", "r²SCAN relaxation (54 atoms, 36 k-points, 5 steps): 65 s on 16 vCPUs (Intel Xeon).", "r²SCAN single point with band energies (54 atoms, 48 k-points, bands at 65 k-points): 95 s on 16 vCPUs (Intel Xeon).", "Together these used 88 vCPU-minutes."]}}